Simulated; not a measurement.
{"formula": "UFeGe", "space_group": "P2_1/m", "property": "Bader charges", "method": {"name": "r²SCAN, with Bader's analysis of the density", "program": "our DFT code", "known_error": "In our tests on over 100 crystals, our DFT code's and VASP's mean charges of an element differed by 0.01 e in the median, and by about 0.3 e at most, in perchlorates, where our DFT code's match a calculation with all the electrons."}, "notes": ["Sites are numbered by element in the order of the structure's list, and are given only where an element's atoms differ by 0.05 e or more.", "A Bader charge is not an oxidation state: in a salt it's usually smaller, and in an alloy it also counts how the atoms share the space.", "Our own script averages the atoms' charges, and gives any maximum of the density on a bond between two like atoms of a non-metal or metalloid to those atoms.", "Electrons between the atoms, as in an electride, count as an atom's unless the density has a maximum there.", "The values leave out spin–orbit coupling.", "The remaining notes are on the crystal's structure and ground state.", "A partly filled 5f shell has several states in r²SCAN, and a calculation can end in one that is up to 0.1 eV per atom above the lowest, with another gap and another ranking of the magnetic orders. In our tests, r²SCAN's volumes for metals with moments on uranium ran from 4% too small to 7% too large.", "DFT can miss strong correlation in the 5f bands of uranium, so the real states at the Fermi level may be quite different.", "r²SCAN can give a metal moments that are too large, or that the real one lacks, and can choose the wrong order."], "caution": "The crystal's structure or ground state is in some doubt; see the notes after the results.", "structure": {"cell": {"a": 6.89, "b": 4.445, "c": 7.06, "beta": 93.71}, "sites": [["U", "2e", 0.1893, 0.25, 0.4816], ["U", "2e", 0.2787, 0.25, 0.9664], ["Fe", "2e", 0.5408, 0.25, 0.6505], ["Fe", "2e", 0.9713, 0.25, 0.2654], ["Ge", "2e", 0.5994, 0.25, 0.2938], ["Ge", "2e", 0.8781, 0.25, 0.8045]], "relaxed_in": "r²SCAN", "starting_structure": "a calculated one from the Materials Project"}, "values": {"mean_charges_e": {"U": 1.17, "Fe": -0.25, "Ge": -0.92}, "charges_of_unlike_sites_e": {"U1": 1.01, "U2": 1.33, "Fe1": -0.14, "Fe2": -0.36, "Ge1": -0.95, "Ge2": -0.89}, "mean_basin_volumes_Å3": {"U": 20.6, "Fe": 13.6, "Ge": 19.7}}, "ground_state": {"method": "r²SCAN", "program": "our DFT code", "energy_above_hull_meV_per_atom": 0, "magnetic_order": "antiferromagnetic", "kind_of_order_is_decided_in_this_method": false}, "notes_on_the_results": {"notes": ["The remaining notes are on the crystal's structure and ground state.", "The ground state's moments on uranium are the spins alone, without the orbital moments that spin–orbit coupling brings. The real moments on uranium, and their order, may be quite different, and in many such metals they vanish.", "The magnetic order is undecided, since the lowest states are too close to rank with confidence.", "In its magnetic order, a distortion strains the crystal by up to 1.3% and shifts atoms by up to 0.05 Å, which is averaged out in the structure that is given."]}, "run_times": {"this_property": ["Our DFT code, r²SCAN single point with Bader charges (24 atoms, 216 k-points, spin-polarised): 7.2 min on 16 vCPUs (AMD EPYC)."]}}